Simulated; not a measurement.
{"formula": "Nb2Co2Ir", "space_group": "P4/mbm", "property": "magnetic ground state among collinear orders", "method": {"name": "r²SCAN", "program": "dft", "known_error": "On metals of V to Ni other than oxides and halides in our tests, it told rightly whether a magnet has a net moment or is an antiferromagnet in 82 of 96, made strong magnets' net moments 14% too large on average, and gave moments to 13 of 22 that have no magnetic order. Its competing phases and elements may have used any of our builds. Put on one zero, their energies agreed within 0.13 meV per atom in nine of ten, but about one magnetic run in fifty ended in another state."}, "notes": ["The moments are spins alone, and a site's is that within a sphere whose radius is about 0.4 of its atom's shortest bond.", "The values with spin–orbit coupling rest on a further run, with no atom moved and the spins started along c. All the others leave it out.", "r²SCAN puts the magnetic metals Cr, Fe and Co too low in energy beside many of their compounds, so one that has been made can seem unstable, most of all where that element is among its competing phases.", "Plain r²SCAN's moments in the antiferromagnetic metals that we tested were about right where the measured ones are large, but 1 to 2 μB too high where those are about 2 μB or less. Plain r²SCAN also gives moments, small or large, to many metals that have no magnetic order."], "caution": "Some of these results are doubtful; see the notes after them.", "values": {"magnetic_order": "antiferromagnetic", "kind_of_order_is_decided_in_this_method": true, "net_moment_μB_per_formula_unit": 0.0, "site_moments_μB": {"Co": [1.1, -1.1]}, "with_spin_orbit": {"sizes_of_spin_moments_μB": {"Co": 1.1}}, "without_it_on_the_same_k_points": {"sizes_of_spin_moments_μB": {"Co": 1.1}}, "list_of_orders": [{"order": "the ground state's order (spins opposed in none of the Co–Co pairs at 2.29 Å, none at 3.09 Å, all at 3.80 Å and none at 3.84 Å)", "energy_meV_per_magnetic_atom": -28}, {"order": "spins opposed in none of the Co–Co pairs at 2.29 Å, none at 3.09 Å, half at 3.80 Å and none at 3.84 Å", "energy_meV_per_magnetic_atom": -4.5}, {"order": "parallel spins", "energy_meV_per_magnetic_atom": 0}, {"order": "spins opposed in none of the Co–Co pairs at 2.29 Å, all at 3.09 Å, none at 3.80 Å and all at 3.84 Å", "energy_meV_per_magnetic_atom": 12.7}, {"order": "spins opposed in all of the Co–Co pairs at 2.29 Å, none at 3.09 Å, half at 3.80 Å and all at 3.84 Å (0.7 μB on Co)", "energy_meV_per_magnetic_atom": 46}]}, "structure": {"cell": {"a": 6.762, "c": 3.086}, "sites": [["Nb", "4g", 0.1823, 0.6823, 0], ["Co", "4h", 0.3805, 0.8805, 0.5], ["Ir", "2b", 0, 0, 0.5]], "relaxed_in": "r²SCAN", "starting_structure": "a calculated one from the Alexandria database"}, "ground_state": {"method": "r²SCAN", "program": "dft", "energy_above_hull_meV_per_atom": 54}, "notes_on_the_results": {"notes": ["By their coarse meshes of k-points, the list's energies can be several meV off.", "Spins are parallel out to 3.09 Å, and opposed in all of the Co–Co pairs at 3.81 Å and in none at 3.84 Å. The spins form (100) layers 1.8 Å apart, two up and two down.", "This is the lowest state found from 12 collinear starts. The list's distances and energies, per Co, are from rougher runs with fewer k-points, on the structure relaxed from parallel spins. With the two compared states relaxed and with the full k-points, this state lies 29 meV per Co below parallel spins. The list leaves out further states, from +23 up."]}}